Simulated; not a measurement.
{"formula": "MoSbO5", "space_group": "P2_1/c", "property": "orbital make-up of the electronic states", "method": {"name": "r²SCAN+U (U = 2.7 eV on Mo), with Löwdin's projections of the states", "program": "our DFT code", "known_error": "In our tests on eleven compounds of Cr to Ni, VASP's U, which acts on other orbitals than our DFT code's, gave the d states 1 to 9 points more of the valence edge, in one made the lowest empty state another band's, and moved the d states' centre up by up to 0.4 eV and the anion's p down by up to 0.6 in the five where those were compared, while another choice of orbitals often changes a share by 10 to 60% of itself."}, "notes": ["Our DFT code projects the states on free atoms' orbitals, made orthogonal by Löwdin's method, and our own script averages over energy, so counts and shares are approximate.", "A shell's centre is the mean energy of the middle 80% of its filled states, over all its element's atoms, and its marks are the means around their 10% and 90% points. Its count includes its share of the bonds, so a formally empty shell has one too.", "What a shell has below the lowest energy that is counted, as in the 2s bands of N, O and F, is left out, so its count can be short.", "Energies are from the valence-band top, and states are counted down to −12 eV, or −17 for Sb 5s. A shell may have gaps between its marks, so its centre is a mean and needn't be a level. Weight in a distant band can pull a mark far out, and the centre too.", "The U lowers the filled states of the shell that it acts on and raises the empty ones, so these figures depend on its size.", "The shares of the highest filled and the lowest empty state are means over any states that are degenerate with them. Those within 0.3 eV can differ, since a flatter band nearby can outweigh that state.", "The rest of the states lies in shells that aren't named, such as most elements' outer s, or in no orbital, as between the atoms. Most metals' empty p shells aren't projected on, so their neighbours' counts and shares take in part of that weight.", "These states are calculated without spin–orbit coupling, which would split Sb 5p.", "The remaining notes are on the crystal's structure and ground state.", "The gap in r²SCAN+U may be too narrow, but a U on Mo or W can also open a gap in a crystal that is really a metal.", "r²SCAN+U can choose the wrong magnetic order, or give one to a crystal that really has none.", "A U can give moments to a compound with one d electron that really has none, as it does the metal SrVO₃, and VO₂, whose ions really pair."], "caution": "The crystal's structure or ground state is in some doubt; see the notes after the results.", "structure": {"cell": {"a": 5.192, "b": 9.807, "c": 7.261, "beta": 108.63}, "sites": [["Mo", "4e", 0.0089, 0.0061, 0.2707], ["Sb", "4e", 0.425, 0.2436, 0.1174], ["O", "4e", 0.1359, 0.1055, 0.0908], ["O", "4e", 0.1648, 0.1015, 0.5116], ["O", "4e", 0.252, 0.6352, 0.8321], ["O", "4e", 0.3173, 0.5927, 0.2866], ["O", "4e", 0.3927, 0.1913, 0.8577]], "relaxed_in": "r²SCAN+U (U = 2.7 eV on Mo)", "starting_structure": "a calculated one from the Alexandria database"}, "values": {"filled_shells": {"Mo 4d": {"electrons_per_atom": 3.5, "centre_eV": -4.23, "lower_mark_eV": -6.8, "upper_mark_eV": -0.6}, "Sb 5s": {"electrons_per_atom": 0.6, "centre_eV": -9.24, "lower_mark_eV": -10.2, "upper_mark_eV": -5.4}, "Sb 5p": {"electrons_per_atom": 1.0, "centre_eV": -5.93, "lower_mark_eV": -7.6, "upper_mark_eV": -3.1}, "O 2p": {"electrons_per_atom": 4.9, "centre_eV": -3.38, "lower_mark_eV": -6.7, "upper_mark_eV": -1.5}}, "shares_within_0.3_eV_of_the_valence_band_top_percent": {"O 2p": 47, "Mo 4d": 46, "Sb 5s": 1, "Sb 5p": 1, "the rest": 4}, "shares_within_0.3_eV_of_the_conduction_band_bottom_percent": {"Mo 4d": 53, "O 2p": 26, "Sb 5s": 9, "Sb 5p": 2, "the rest": 9}, "shares_of_the_highest_filled_state_percent": {"O 2p": 50, "Mo 4d": 44, "Sb 5p": 1, "Sb 5s": 1, "the rest": 4}, "shares_of_the_lowest_empty_state_percent": {"Mo 4d": 46, "O 2p": 27, "Sb 5s": 16, "Sb 5p": 1, "the rest": 11}}, "ground_state": {"method": "r²SCAN+U", "program": "our DFT code", "energy_above_hull_meV_per_atom": 89, "magnetic_order": "antiferromagnetic"}, "notes_on_the_results": {"notes": ["The remaining notes are on the crystal's structure and ground state.", "The electrons with a U may settle in several states, and this is the lowest that a search found in this cell.", "A U works against bonds between atoms of Mo or W, and favours moments in their place. In this crystal, atoms of Mo or W have moments, and their polyhedra share edges or faces. Not all such neighbours really bond. But if these do, their moments, their couplings and the gap may be false, and a form with shorter bonds may be more stable. An oxide may also seem much more stable than it is: of 36 with such moments, the U lowered the energy above the hull in 28, and by over 100 meV per atom in 11."]}, "run_times": {"this_property": ["Our DFT code, r²SCAN+U single point with density of states (56 atoms, 45 k-points, 275-point k-mesh for the density of states, spin-polarised): 6.0 min on 16 vCPUs (AMD EPYC)."]}}